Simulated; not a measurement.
{"title": "HF splitting its H–F bond over GaF and NH, on GaN(10-10), with one F on each top Ga and one H on each top N", "sort": "a cation's further halogenation", "process": "chemical etching, by neutral molecules or atoms in a vacuum, with no ions, light or solvent", "equation": "*GaF + *NH + HF(g) → *GaF–F + *NH–H", "notation": "A star marks an atom that is bound to the rest of the solid, a dot a dangling bond, and (g) one molecule or atom in the gas. A cation is written with every halogen that touches it, shared ones included, and without its other anions, so that isn't its valence.", "surface": "GaN(10-10), with one F on each top Ga and one H on each top N.", "molecules": ["HF, hydrogen fluoride"], "series": [{"series": "A molecule parts over two of the surface's atoms (the proton's relay: none; the surface: GaN(10-10), with one F on each top Ga and one H on each top N; the site: 1; the cation's halogens: F; the atoms to which its halves are drawn: Ga and NH)", "what_changes": "the etchant", "here": "HF"}, {"series": "A molecule parts over two of the surface's atoms (the etchant: HF; the surface: GaN(10-10), with one F on each top Ga and one H on each top N; the site: 1; the cation's halogens: F; the atoms to which its halves are drawn: Ga and NH)", "what_changes": "the proton's relay", "here": "none"}, {"series": "A molecule parts over two of the surface's atoms (the etchant: HF; the proton's relay: none; the cation's halogens: F; the atoms to which its halves are drawn: a cation and NH)", "what_changes": "the surface and its site", "here": "GaN(10-10), with one F on each top Ga and one H on each top N; site 1, Ga and NH"}], "method": {"slab": "The slab was cut from the bulk crystal, with 4 bilayers and the same ending on its back. That and the lowest 2 bilayers are held. The best arrangements from annealing with the learned potential PET-MAD-S were at most 0.01 eV lower in DFT. For this record DFT relaxed all but the 60 held atoms of the slab's 120 (Ga₄₈N₄₈H₁₂F₁₂), in a periodic cell of 10.85 by 10.35 Å at 118° (0.99 nm²) that is 27.5 Å high. The cell's sides and the held atoms' places were set beforehand, with our DFT code, another plane-wave PAW code.", "dft": "Plane-wave PAW DFT in VASP 6.6.1, with a cutoff of 500 eV, the Γ point alone, Gaussian smearing of 0.01 eV and a dipole correction. Each gas is one molecule in a box, at the same cutoff. The PAW datasets are VASP's F_GW_new, Ga_d, H_GW and N_GW_new, whose projectors are applied in real space on slabs. Structures were converged on r²SCAN+rVV10's own forces, to 0.03 eV/Å unless a doubt says otherwise, by our optimiser, in which a learned potential only chooses the next point. Each energy is then a single point from a fresh start, with its total moment held at a whole number. Where a closed shell on a slab had orbitals that polarise easily, or a narrow gap, a start with opposed moments was tried too, and a triplet if that won, if the gap was narrow or, in r²SCAN+rVV10, if one atom had filled and empty levels close together. A molecule with a small gap was tried at other total moments. Other methods began from r²SCAN+rVV10's moments, and on a slab kept an open shell's total. The lowest state is given, and that search can miss a lower one. The values in HSE06-D3(BJ), rev-vdW-DF2 and RPBE are such single points on r²SCAN+rVV10's structures, and not those methods' own minima or saddles. RPBE has no dispersion term, so can put a state that dispersion binds, as it does a large adsorbed molecule, far too high. Short launches in RPBE start each run, seed its spins, and print the charges of r²SCAN+rVV10's orbitals, which they then hold still. Their energies and forces, of which VASP can warn, aren't used. HSE06's exact exchange is on VASP's coarser grid (PRECFOCK = Fast), which by an estimate puts about 1% of such cases off by 0.02 to 0.05 eV, or over 10% of a small value.", "search": "Paths were searched with the potential PET-MAD (PET-MAD-S 1.6, learned from r²SCAN without spin), with D3(BJ) added. From 4 choices of reacting atoms it relaxed 96 poses with the bonds half made, tried to climb from 5 of them to saddles, and drove the bonds from 10 other starts, and found 13 paths, repeats included. The choices were of these sorts: over two bonded atoms; over two atoms that aren't bonded. 5 of the lowest paths were then tried in DFT. The record gives one that runs downhill from the gas if there is one, and otherwise the lowest, preferring those without side reactions. Each saddle has a negative curvature in DFT, and was followed down on both sides. A lower path, or another reaction altogether, may exist. Any barrier between the gas and the path's start wasn't searched for in DFT. Beside those counts, a second search from 25 new starts, with another learned potential, offered DFT two further paths. The path that is given came from it. The lowest product was also sought by a second search, from new starts.", "zero_point_terms": "They are harmonic, from the vibrations of 10 atoms at and around the reacting bonds, with all the others held. DFT's are from central differences of 0.03 Å, which soften the turning of an X–H, so that a free H₂'s or HF's reads up to about 200i cm⁻¹. "}, "known_errors": ["This sort of step hasn't been checked against measurements. Where 17 saddles from the same search were set against experiments, mostly for small molecules on silicon and metals, r²SCAN+rVV10's energy from the gas was off by 0.38 eV on average (70% of their mean size), and too low in 16. These checks, and any counts of repeated searches, are from calculations in our DFT code, another code. The quickest 26 of 28 steps that were searched afresh in both codes had the same sort of outcome, though in one a search found only a part of the path. Their r²SCAN+rVV10 barriers and other energies differed by a mean 0.018 eV (under 2%), and by at most 0.05 eV but for two reaction energies (0.13 and 0.28 eV), whose searches probably found different products. The other 2 weren't compared.", "In a random 44 steps with a whole barrier, a harder search from another seed moved that by a mean 0.04 eV (3%), and lowered no highest saddle by over 0.05 eV, but in two it found only a barrier 0.3 or 0.5 eV (5 or 48%) higher. Of eight with a partial or stray path, it lowered one by 1.05 eV (75% of those barriers' mean). Of 11 with no barrier, it gave a saddle in one. ", "Energies are electronic ones, extrapolated to no smearing, with no zero-point, thermal or entropy terms and no spin–orbit coupling. They hold for this slab and coverage, and the slab's size wasn't varied for this case."], "reacting_bonds": {"mechanism_searched": "The molecule's F goes to Ga. Its H goes to NH.", "site_and_mechanism": "over two bonded atoms", "bonds_to_form": ["Ga85–F121", "N91–H122"], "bonds_to_break": ["F121–H122"], "bonds_free_to_break_or_stay": ["Ga85–N91"]}, "outcome": "One saddle was found on the path.", "values": [{"quantity": "barrier", "definition": "The energy of the saddle less that of the path's start.", "eV": {"r²SCAN+rVV10": 1.69, "HSE06-D3(BJ)": 1.87, "rev-vdW-DF2": 1.72, "RPBE": 1.92}, "agreement": "The slab's 3 methods with dispersion span 0.18 eV, or 11% of r²SCAN+rVV10's value.", "zero_point_term_to_add_eV": {"r²SCAN+rVV10": -0.09}}, {"quantity": "saddle's energy from the gas", "definition": "The energy of the saddle less that of the reactants apart. It's negative where the saddle lies below the gas's level.", "eV": {"r²SCAN+rVV10": 1.06, "HSE06-D3(BJ)": 1.33, "rev-vdW-DF2": 1.2, "RPBE": 1.71}, "agreement": "The slab's 3 methods with dispersion agree on the sign, and span 0.27 eV, or 25% of r²SCAN+rVV10's value. RPBE, without dispersion, has the same sign as r²SCAN+rVV10.", "zero_point_term_to_add_eV": {"r²SCAN+rVV10": -0.01}}, {"quantity": "reverse barrier", "definition": "The energy of the saddle less that of the path's end.", "eV": {"r²SCAN+rVV10": 0.35, "HSE06-D3(BJ)": 0.39, "rev-vdW-DF2": 0.31, "RPBE": 0.32}, "agreement": "The slab's 3 methods with dispersion span 0.08 eV, or 23% of r²SCAN+rVV10's value.", "zero_point_term_to_add_eV": {"r²SCAN+rVV10": -0.13}}, {"quantity": "adsorption energy", "definition": "The energy of the path's start less that of the reactants apart. It's negative where the gas binds, before it reacts. Only places near the reacting sites were searched.", "eV": {"r²SCAN+rVV10": -0.63, "HSE06-D3(BJ)": -0.54, "rev-vdW-DF2": -0.52, "RPBE": -0.2}, "agreement": "The slab's 3 methods with dispersion agree on the sign, and span 0.11 eV, or 17% of r²SCAN+rVV10's value. RPBE, without dispersion, has the same sign as r²SCAN+rVV10.", "zero_point_term_to_add_eV": {"r²SCAN+rVV10": 0.08}}, {"quantity": "reaction energy", "definition": "The energy of the path's end less that of the reactants apart. It's negative where the step releases energy. The product is the minimum in which this path ends, and may not be the lowest.", "eV": {"r²SCAN+rVV10": 0.71, "HSE06-D3(BJ)": 0.93, "rev-vdW-DF2": 0.89, "RPBE": 1.4}, "agreement": "The slab's 3 methods with dispersion agree on the sign, and span 0.22 eV, or 31% of r²SCAN+rVV10's value. RPBE, without dispersion, has the same sign as r²SCAN+rVV10.", "zero_point_term_to_add_eV": {"r²SCAN+rVV10": 0.12}}], "rate_constants": {"about": "log₁₀ of rates in s⁻¹ over one saddle at one site, by harmonic transition-state theory. Each takes its method's energies, and r²SCAN+rVV10's quantum vibrations of the atoms that the zero-point terms cover, with those under 50 cm⁻¹ raised to that. The spread is that of the methods with dispersion. It isn't the whole error, since tunnelling, other paths, anharmonic motion and the other atoms' entropy are left out. None is given where a barrier is too low for the theory, or from a molecule that the method binds by under 3kT. They haven't been checked against measurements, and aren't rates of growth or etching.", "tables": [{"of": "From the gas over the saddle. It's for a free site and an ideal gas at 1 Torr, and holds while adsorbed molecules mostly desorb again. None is given where they would mostly fill the site.", "rates": [{"celsius": 25, "log10_per_second": {"r²SCAN+rVV10": -15.0, "HSE06-D3(BJ)": -19.5, "rev-vdW-DF2": -17.4, "RPBE": -26.0}, "spread_in_decades": 4.5}, {"celsius": 250, "log10_per_second": {"r²SCAN+rVV10": -7.6, "HSE06-D3(BJ)": -10.2, "rev-vdW-DF2": -9.0, "RPBE": -13.9}, "spread_in_decades": 2.6}, {"celsius": 600, "log10_per_second": {"r²SCAN+rVV10": -3.6, "HSE06-D3(BJ)": -5.2, "rev-vdW-DF2": -4.4, "RPBE": -7.4}, "spread_in_decades": 1.6}]}, {"of": "From the path's start over the saddle. The molecule can desorb instead, so this doesn't rank gases by how readily they react.", "rates": [{"celsius": 25, "log10_per_second": {"r²SCAN+rVV10": -14.8, "HSE06-D3(BJ)": -17.8, "rev-vdW-DF2": -15.3, "RPBE": -18.7}, "spread_in_decades": 3.0}, {"celsius": 250, "log10_per_second": {"r²SCAN+rVV10": -3.2, "HSE06-D3(BJ)": -5.0, "rev-vdW-DF2": -3.5, "RPBE": null}, "spread_in_decades": 1.8}, {"celsius": 600, "log10_per_second": {"r²SCAN+rVV10": 2.9, "HSE06-D3(BJ)": 1.8, "rev-vdW-DF2": 2.7, "RPBE": null}, "spread_in_decades": 1.1}]}, {"of": "Backwards from the path's end over the saddle.", "rates": [{"celsius": 25, "log10_per_second": {"r²SCAN+rVV10": 9.0, "HSE06-D3(BJ)": 8.2, "rev-vdW-DF2": 9.5, "RPBE": 9.5}, "spread_in_decades": 1.3}, {"celsius": 250, "log10_per_second": {"r²SCAN+rVV10": 10.7, "HSE06-D3(BJ)": 10.2, "rev-vdW-DF2": 11.0, "RPBE": 10.9}, "spread_in_decades": 0.8}, {"celsius": 600, "log10_per_second": {"r²SCAN+rVV10": 11.6, "HSE06-D3(BJ)": 11.3, "rev-vdW-DF2": 11.8, "RPBE": 11.8}, "spread_in_decades": 0.5}]}]}, "notes": ["A separate search over sites and conformers found no product of this equation alone that lies more than 0.05 eV below this path's."], "states": {"about": "All of these are r²SCAN+rVV10's, unless a key names another method. An atom's number is its place in the cell, and a bonded neighbour is any atom within about 1.3 times the sum of the covalent radii, which at a saddle can be a mere contact. Energies count from the surface before the step, with any arriving gas far away. An imaginary wavenumber is from DFT's curvature along a direction that the optimiser's model gave, so its size is roughly a lower limit. Stiff vibrations are the harmonic ones above 1300 cm⁻¹, of the atoms around the reacting bonds alone. A slab's gap and edges are those of the whole thin slab at its k-points, surface states and underside included, so they aren't the material's own. Where a molecule has no bound empty level, its LUMO is a state of its box. The dipole is the whole cell's, and is positive where its positive end is on top. Bader's charges are from VASP's smooth valence density, in basins that critic2 found, and in tests lay up to 0.23 e from those of our DFT code (about 6% of Si's, and 10% of H's). ", "in_order": [{"state": "the surface before the step", "is": "a minimum", "lengths_Å": {"Ga85–N91": 1.94}, "stiff_vibrations_per_cm": [3362], "bonded_neighbours_Å": {"Ga85": "F97 1.78, N91 1.94, N79 1.94, N81 1.94", "N91": "H103 1.03, Ga85 1.94, Ga74 1.94, Ga76 1.94"}, "bader_charges_e": {"Ga85": 1.75, "N91": -1.53}, "gap_eV": {"r²SCAN+rVV10": 2.89, "HSE06-D3(BJ)": 3.85}, "band_edges_from_the_vacuum_eV": {"r²SCAN+rVV10": {"highest_filled": -8.09, "lowest_empty": -5.2}, "HSE06-D3(BJ)": {"highest_filled": -8.71, "lowest_empty": -4.86}}, "dipole_e_Å": -0.02}, {"state": "the arriving gas", "is": "a molecule of HF", "lengths_Å": {"F121–H122": 0.92}, "stiff_vibrations_per_cm": [4055], "bonded_neighbours_Å": {"F121": "H122 0.92", "H122": "F121 0.92"}, "bader_charges_e": {"F121": -0.77, "H122": 0.77}, "homo_lumo_gap_eV": {"r²SCAN+rVV10": 9.72, "HSE06-D3(BJ)": 10.73}}, {"state": "the path's start", "is": "a minimum", "energy_eV": -0.63, "lengths_Å": {"Ga85–F121": 3.75, "N91–H122": 3.01, "F121–H122": 0.95, "Ga85–N91": 1.93}, "stiff_vibrations_per_cm": [3341, 3534], "bonded_neighbours_Å": {"Ga85": "F97 1.78, N91 1.93, N81 1.94, N79 1.94", "N91": "H103 1.03, Ga74 1.93, Ga85 1.93, Ga76 1.94", "F121": "H122 0.95", "H122": "F121 0.95"}, "bader_charges_e": {"Ga85": 1.75, "N91": -1.54, "F121": -0.81, "H122": 0.8, "sum over the atoms from the gas": -0.01}, "gap_eV": {"r²SCAN+rVV10": 2.9, "HSE06-D3(BJ)": 3.86}, "dipole_e_Å": -0.07}, {"state": "the saddle", "is": "a saddle", "energy_eV": 1.06, "lengths_Å": {"Ga85–F121": 2.02, "N91–H122": 1.24, "F121–H122": 1.16, "Ga85–N91": 2.39}, "angles_deg": {"H122–F121–Ga85": 73, "N91–Ga85–F121": 65, "F121–H122–N91": 164, "Ga85–N91–H122": 57}, "imaginary_wavenumber_per_cm": 485, "stiff_vibrations_per_cm": [1752, 3006], "bonded_neighbours_Å": {"Ga85": "F97 1.79, F121 2.02, N81 1.93, N79 1.96, N91 2.39", "N91": "H103 1.05, H122 1.24, Ga76 1.96, Ga74 1.96, Ga85 2.39", "F121": "H122 1.16, Ga85 2.02", "H122": "F121 1.16, N91 1.24"}, "bader_charges_e": {"Ga85": 1.82, "N91": -1.58, "F121": -0.74, "H122": 0.61, "sum over the atoms from the gas": -0.13}, "gap_eV": {"r²SCAN+rVV10": 2.9, "HSE06-D3(BJ)": 3.86}, "dipole_e_Å": -0.1}, {"state": "the path's end", "is": "a minimum", "energy_eV": 0.71, "lengths_Å": {"Ga85–F121": 1.83, "N91–H122": 1.03, "F121–H122": 1.53, "Ga85–N91": 2.95}, "stiff_vibrations_per_cm": [1675, 3045, 3112], "bonded_neighbours_Å": {"Ga85": "F97 1.80, F121 1.83, N81 1.95, N79 1.96", "N91": "H122 1.03, H103 1.04, Ga74 1.93, Ga76 1.95", "F121": "Ga85 1.83", "H122": "N91 1.03"}, "bader_charges_e": {"Ga85": 1.82, "N91": -1.52, "F121": -0.73, "H122": 0.54, "sum over the atoms from the gas": -0.2}, "gap_eV": {"r²SCAN+rVV10": 2.9, "HSE06-D3(BJ)": 3.86}, "dipole_e_Å": -0.16}]}, "structures": {"about": "Positions in Å of the reacting groups and the atoms that hold them, with the vacuum along +z. The minima and saddles are r²SCAN+rVV10's. The slab is periodic in its plane, so two bonded atoms may be printed a cell apart.", "the path's start": "Ga74 -4.95 9.11 15.87; Ga76 -2.15 10.61 15.87; N79 -3.41 6.26 15.81; N81 -0.60 7.78 15.81; Ga85 -2.29 7.55 16.73; N91 -3.22 9.25 16.73; F97 -1.92 6.85 18.33; H103 -3.31 9.53 17.71; F121 -2.33 10.43 19.13; H122 -2.99 11.11 19.09", "the saddle": "Ga74 -4.95 9.09 15.85; Ga76 -2.15 10.65 15.85; N79 -3.40 6.29 15.86; N81 -0.62 7.74 15.87; Ga85 -2.17 7.34 16.96; N91 -3.31 9.44 16.86; F97 -2.13 6.19 18.33; H103 -3.77 10.03 17.59; F121 -1.61 8.70 18.35; H122 -2.48 9.16 17.74", "the path's end": "Ga74 -4.99 9.12 15.86; Ga76 -2.14 10.67 15.87; N79 -3.37 6.30 15.90; N81 -0.58 7.71 15.87; Ga85 -2.01 7.11 17.06; N91 -3.46 9.67 16.89; F97 -2.09 5.89 18.39; H103 -3.84 10.32 17.61; F121 -1.74 8.45 18.28; H122 -2.93 9.06 17.54"}, "run_times": ["search for the step's paths with the learned potential PET-MAD and D3(BJ) (122 atoms): 2,659 s on 16 vCPUs (Intel Xeon).", "starts for a second search with the learned potential PET-MAD and D3(BJ) (122 atoms): 133 s on 8 vCPUs (Intel Xeon).", "searches for saddles and their ends with a learned potential, and not DFT (122 atoms): 39 s on one shared H100.", "single points on a second search's paths with the learned potential PET-MAD and D3(BJ) (122 atoms): 55 s on 4 vCPUs (Intel Xeon).", "r²SCAN+rVV10 relaxation in VASP, with the learned potential PET-MAD choosing the steps, 6 runs (120 to 122 atoms): 596 to 1,268 s each on 32 vCPUs (AMD EPYC, Intel Xeon).", "r²SCAN+rVV10 single point in VASP, after a rough start in RPBE, 9 runs (120 to 122 atoms): 305 to 496 s each on 32 vCPUs (AMD EPYC, Intel Xeon).", "r²SCAN+rVV10 relaxation of a molecule in VASP, with the learned potential PET-MAD choosing the steps (2 atoms): 112 s on 8 vCPUs (AMD EPYC).", "r²SCAN+rVV10 single point of a molecule in VASP, after a rough start in RPBE (2 atoms): 94 s on 8 vCPUs (AMD EPYC).", "r²SCAN+rVV10 search for saddles and their ends in VASP, with the learned potential PET-MAD choosing the steps (122 atoms): 8,954 s on 32 vCPUs (Intel Xeon).", "search for the lowest product with the learned potential PET-MAD and D3(BJ) (122 atoms): 312 s on 16 vCPUs (AMD EPYC).", "first guesses at the step's saddles with the learned potential PET-MAD and D3(BJ) (122 atoms): 215 s on 16 vCPUs (AMD EPYC).", "relaxations with a learned potential, and not DFT (122 atoms): 40 s on one shared H100.", "checks of the proposed structures with the learned potential PET-MAD and D3(BJ) (122 atoms): 21 s on 8 vCPUs (AMD EPYC).", "rev-vdW-DF2 single point of a molecule in VASP, after a rough start in RPBE (2 atoms): 34 s on 8 vCPUs (AMD EPYC).", "RPBE single point of a molecule in VASP, after a rough start in RPBE (2 atoms): 20 s on 8 vCPUs (AMD EPYC).", "HSE06-D3(BJ) single point of a molecule in VASP, after a rough start in RPBE (2 atoms): 30 s on 8 vCPUs (AMD EPYC).", "rev-vdW-DF2 single point in VASP, after a rough start in RPBE, 4 runs (120 to 122 atoms): 276 to 396 s each on 16 vCPUs (AMD EPYC, Intel Xeon).", "RPBE single point in VASP, after a rough start in RPBE, 4 runs (120 to 122 atoms): 217 to 282 s each on 16 vCPUs (AMD EPYC, Intel Xeon).", "HSE06-D3(BJ) single point in VASP, after a rough start in RPBE, 4 runs (120 to 122 atoms): 818 to 1,056 s each on 32 vCPUs (AMD EPYC, Intel Xeon).", "r²SCAN+rVV10 force constants by finite differences in VASP, 4 runs (120 to 122 atoms): 5,413 to 10,423 s each on 32 vCPUs (AMD EPYC, Intel Xeon).", "r²SCAN+rVV10 force constants by finite differences in VASP (2 atoms): 263 s on 8 vCPUs (AMD EPYC)."]}